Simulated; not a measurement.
{"material": "amorphous SiO₂/largely crystalline HfO₂ with an oxide layer of 75% Ge and 25% Gd", "family": "dipole layers between amorphous silica and largely crystalline hafnia", "design": {"dopant": "Gd", "codopant": "Ge", "share": 75}, "added_cations_1e14_per_cm2": {"Gd": 1.81, "Ge": 5.44}, "method": "Learned potentials made this structure. NEP89 quenched the two films, and PET-MAD relaxed them, and then, with every mass set to 25 u, melted the middle of the stack at 5000 K, held it at 3200 K for 4.5 ps, cooled it to 1400 K in 9 ps and then to 100 K, and relaxed it. r²SCAN in VASP at 420 eV (PAW, Γ point, dipole correction) then relaxed it for up to 12 steps, towards 0.12 eV/Å. Atoms tagged 0 stayed where the potentials put them, and those tagged 2 moved as one body. A threshold shift is the vacuum step of a blank, which is the same stack with a layer of HfO₂, less this stack's. The learned potential is poor for open 4f shells, so it melted Y in place of Gd, and only the DFT relaxation tells the two apart. There Gd is trivalent, with its 4f electrons held in the core, so their levels are left out of the gap. Our DFT code has no PAW file of Eu, Gd or Yb with 4f in the core, so VASP calculated these cells. The undoped ones are our DFT code's.", "check_against_measurements": "This method missed its check: for six elements, differences between mean shifts were 0.32 V off, where 0.25 was allowed and predicting no change gives 0.44. That supports a large change's direction, and not its size. The other quantities are unchecked. Measured with Gd alone, in other stacks: about −0.35 V from a cap of unknown dose, though +0.11 V without the gate's silicon overlayer (Caraveo-Frescas et al., Applied Physics Letters, 2012). No measured shift was compared for Ge.", "limits": "There is no silicon channel, gate metal or fixed charge, and the layer was put at the interface by hand. The potentials have no explicit long-range electrostatics. PET-MAD's energies favour large dipoles more than r²SCAN's do, so it probably exaggerates differences between layers. The slab's free faces can set its gap. The melt's height is fixed by an assumed volume for each oxide, which the added thickness mostly repeats.", "note": "This is one small glass. Its step scatters from glass to glass by 0.6 to 1.2 V, depending on the layer, so only the mean of many is a prediction. A state's shares are of its weight inside VASP's PAW spheres, and another division would give other shares.", "zero_of_the_shifts": "The blank only adds HfO₂ to HfO₂, which should shift nothing, yet its vacuum step lies 0.26 ± 0.05 V from that of the stack with no layer, for an unknown cause. So the zero of these shifts is unsure by about that much, and those from the blank were mostly more negative than the measured ones. This layer's mean shift is negative from the blank and positive from the stack with no layer, so the calculation doesn't show which way it moves a threshold.", "threshold_shift_of_all_cells_V": {"mean": -0.176, "standard_error": 0.08, "cells": 125, "mean_from_the_stack_with_no_layer": 0.092}, "r2SCAN": {"vacuum_step_hafnia_less_silica_eV": -0.961, "slab_gap_eV": 3.864, "highest_filled_state_shares": {"Si": 0.0, "O": 0.93, "Hf": 0.05, "Gd": 0.02, "Ge": 0.0}, "lowest_empty_state_shares": {"Si": 0.04, "O": 0.49, "Hf": 0.1, "Gd": 0.04, "Ge": 0.33}, "threshold_shift_V": -0.567, "largest_force_left_eV_per_angstrom": 0.33, "dopants": {"Gd": {"effective_coordination_number": 5.12, "oxygen_bond_angstrom": 2.343, "share_of_its_oxygens_on_Si": 0.0, "share_of_its_oxygens_on_Hf": 0.91}, "Ge": {"effective_coordination_number": 3.96, "oxygen_bond_angstrom": 1.761, "share_of_its_oxygens_on_Si": 0.32, "share_of_its_oxygens_on_Hf": 0.47}}, "Si_O_Si_bridges": 44, "oxygens_on_one_Si": 8, "O_O_bonds": 0}, "structure_from_the_learned_potentials": {"cell_angstrom": [10.5, 10.5, 29.0], "elements": "Si O O O O O O O O O Si O Si O O Si Si Si O O O O Si O O O O O Si O O Si O O O Si Si O O O O O O O O Si O Si O O Si Si Si O Si Si Si Si O O Si O O Si O O O Si O O Si O O O Hf Hf Hf O O Hf Hf O O O O Hf O O O Hf O O Hf O O O Hf O O Hf Hf Hf O Hf O O O O Hf O Hf O O O Hf Hf O O O O Hf O Hf O Hf O O O O Hf O O O O O O O Hf O O O O Hf Hf Gd Ge Ge Ge O O O O O Ge O O O Ge O O Gd O O O Ge O O", "tags": "10111111100010110000100100100100111111000100100010111111100011001100011121121111111122221112121212122121122122222111212221212212122211211121122211111111111111111111111", "positions_angstrom": [[6.895, 4.43, 11.551], [1.604, 3.578, 8.526], [8.904, 1.697, 9.491], [10.283, 3.51, 10.556], [7.908, 5.638, 11.904], [8.112, 9.717, 9.752], [7.446, 0.15, 12.18], [6.17, 4.628, 10.095], [3.928, 8.22, 10.188], [5.848, 6.997, 8.888], [1.526, 3.075, 6.992], [8.261, 9.441, 5.261], [9.153, 2.417, 10.895], [1.726, 1.472, 6.927], [9.992, 7.182, 11.614], [0.93, 6.994, 10.883], [8.939, 3.014, 5.907], [4.393, 4.19, 6.934], [9.164, 0.213, 7.384], [5.529, 4.785, 5.876], [5.59, 10.047, 10.54], [5.599, 0.946, 6.09], [9.341, 0.075, 5.767], [0.693, 9.595, 12.756], [7.541, 5.536, 7.446], [2.897, 3.779, 6.329], [0.474, 5.379, 14.944], [0.413, 10.182, 5.505], [8.28, 0.438, 8.705], [2.153, 7.143, 11.938], [4.138, 5.215, 8.167], [7.196, 8.347, 5.893], [1.081, 5.623, 10.069], [7.38, 8.123, 11.573], [0.395, 10.484, 10.214], [0.538, 0.406, 11.777], [1.475, 9.613, 9.363], [5.812, 4.452, 12.8], [1.435, 9.415, 7.745], [3.192, 10.084, 5.857], [8.231, 4.339, 5.204], [9.766, 1.381, 12.003], [5.116, 2.912, 7.63], [6.744, 0.899, 8.42], [8.451, 6.758, 9.576], [7.1, 5.345, 5.886], [7.702, 2.66, 6.931], [7.386, 6.855, 8.389], [2.829, 10.379, 9.873], [7.171, 6.848, 5.206], [1.216, 4.034, 10.028], [5.04, 5.664, 9.467], [2.164, 2.758, 12.497], [7.799, 3.092, 11.476], [4.288, 9.698, 9.644], [8.455, 6.963, 11.178], [7.085, 9.62, 11.008], [1.708, 10.411, 6.488], [7.702, 8.119, 7.423], [9.097, 1.572, 5.116], [0.563, 3.801, 14.846], [1.841, 3.265, 15.758], [4.488, 10.1, 8.086], [6.295, 1.896, 7.228], [1.161, 8.108, 9.771], [2.356, 3.544, 11.098], [5.653, 8.899, 5.911], [4.717, 10.113, 6.476], [10.487, 3.394, 6.418], [3.708, 7.24, 19.21], [3.713, 7.282, 11.496], [4.162, 5.885, 10.804], [4.683, 5.95, 23.884], [8.456, 5.88, 19.842], [4.807, 8.417, 14.685], [6.122, 9.453, 22.358], [2.765, 10.196, 16.89], [7.011, 2.05, 14.105], [5.862, 0.559, 18.336], [10.306, 0.682, 19.258], [1.662, 7.876, 19.336], [7.439, 4.495, 15.206], [6.274, 2.463, 20.208], [5.83, 5.722, 20.34], [2.242, 5.952, 23.833], [0.872, 2.452, 22.352], [9.934, 9.452, 23.884], [5.007, 0.703, 22.066], [3.824, 2.852, 19.113], [5.468, 2.399, 17.731], [8.801, 9.838, 19.814], [10.256, 7.702, 22.07], [5.028, 8.64, 18.688], [5.008, 7.701, 22.071], [8.898, 0.427, 14.723], [10.258, 4.203, 22.068], [7.706, 3.954, 19.71], [2.242, 2.453, 23.826], [10.085, 7.664, 19.162], [8.788, 4.201, 23.461], [6.125, 2.452, 22.362], [10.265, 5.587, 18.763], [9.934, 5.952, 23.884], [8.164, 7.902, 19.835], [4.449, 8.85, 16.728], [5.007, 4.201, 22.07], [2.283, 0.7, 21.87], [9.219, 3.974, 18.416], [0.873, 5.953, 22.358], [2.242, 9.456, 23.831], [3.535, 4.2, 23.458], [7.492, 2.455, 23.84], [7.535, 4.198, 21.877], [7.234, 2.143, 16.781], [2.74, 1.269, 19.768], [0.639, 6.987, 16.092], [7.535, 0.707, 21.877], [9.399, 6.259, 17.012], [7.534, 7.702, 21.876], [4.682, 9.451, 23.882], [3.536, 0.7, 23.456], [1.006, 2.162, 20.23], [6.122, 5.951, 22.36], [6.35, 4.248, 18.155], [3.536, 7.7, 23.46], [7.492, 9.455, 23.831], [3.524, 10.01, 18.953], [2.285, 4.204, 21.872], [1.04, 9.685, 20.186], [8.787, 7.701, 23.46], [9.936, 2.451, 23.881], [10.256, 0.701, 22.066], [9.608, 0.302, 17.433], [5.742, 6.509, 15.156], [4.683, 2.449, 23.884], [8.755, 1.948, 19.726], [1.121, 0.006, 15.424], [7.23, 0.652, 19.806], [7.492, 5.953, 23.833], [6.271, 9.293, 20.261], [1.253, 5.964, 20.241], [2.285, 7.702, 21.876], [0.872, 9.452, 22.356], [8.788, 0.702, 23.46], [7.338, 5.947, 17.023], [5.853, 4.873, 14.484], [9.898, 10.116, 15.905], [7.365, 0.338, 13.893], [4.496, 7.749, 12.822], [4.764, 3.951, 15.567], [1.883, 1.214, 12.144], [6.336, 9.586, 14.518], [2.041, 7.774, 14.746], [3.436, 2.817, 15.233], [1.613, 8.682, 17.421], [3.393, 9.957, 14.538], [0.919, 3.385, 13.313], [8.01, 2.772, 15.388], [3.467, 2.723, 13.487], [1.668, 0.959, 18.1], [3.86, 5.044, 19.984], [1.452, 6.16, 17.739], [3.989, 1.601, 16.391], [9.837, 8.447, 15.545], [1.76, 9.368, 14.132], [6.884, 7.758, 18.233], [9.731, 2.996, 15.332]]}, "structure_after_r2SCAN": {"cell_angstrom": [10.5, 10.5, 29.0], "elements": "Si O O O O O O O O O Si O Si O O Si Si Si O O O O Si O O O O O Si O O Si O O O Si Si O O O O O O O O Si O Si O O Si Si Si O Si Si Si Si O O Si O O Si O O O Si O O Si O O O Hf Hf Hf O O Hf Hf O O O O Hf O O O Hf O O Hf O O O Hf O O Hf Hf Hf O Hf O O O O Hf O Hf O O O Hf Hf O O O O Hf O Hf O Hf O O O O Hf O O O O O O O Hf O O O O Hf Hf Gd Ge Ge Ge O O O O O Ge O O O Ge O O Gd O O O Ge O O", "tags": "10111111100010110000100100100100111111000100100010111111100011001100011121121111111122221112121212122121122122222111212221212212122211211121122211111111111111111111111", "positions_angstrom": [[6.789, 4.411, 11.508], [1.604, 3.578, 8.526], [8.861, 1.735, 9.459], [10.196, 3.603, 10.488], [7.763, 5.633, 11.916], [8.107, 9.717, 9.748], [7.377, 0.199, 12.115], [6.141, 4.599, 10.019], [3.758, 8.152, 10.006], [5.848, 6.997, 8.888], [1.526, 3.075, 6.992], [8.261, 9.441, 5.261], [9.095, 2.48, 10.851], [1.726, 1.472, 6.927], [9.928, 7.068, 11.674], [0.815, 7.011, 10.836], [8.939, 3.014, 5.907], [4.393, 4.19, 6.934], [9.164, 0.213, 7.384], [5.529, 4.785, 5.876], [5.537, 9.905, 10.516], [5.599, 0.946, 6.09], [9.341, 0.075, 5.767], [0.673, 9.678, 12.619], [7.541, 5.536, 7.446], [2.897, 3.779, 6.329], [0.401, 5.475, 14.89], [0.413, 10.182, 5.505], [8.28, 0.438, 8.705], [2.076, 7.07, 11.842], [4.138, 5.215, 8.167], [7.196, 8.347, 5.893], [0.962, 5.725, 9.874], [7.383, 8.136, 11.593], [0.383, 10.681, 10.104], [0.502, 0.519, 11.693], [1.424, 9.681, 9.356], [5.632, 4.429, 12.675], [1.435, 9.415, 7.745], [3.192, 10.084, 5.857], [8.231, 4.339, 5.204], [9.711, 1.455, 11.964], [5.116, 2.912, 7.63], [6.744, 0.899, 8.42], [8.423, 6.744, 9.598], [7.1, 5.345, 5.886], [7.702, 2.66, 6.931], [7.386, 6.855, 8.389], [2.809, 10.386, 9.883], [7.171, 6.848, 5.206], [1.128, 4.134, 9.964], [5.031, 5.669, 9.452], [2.066, 2.895, 12.433], [7.732, 3.107, 11.446], [4.232, 9.647, 9.61], [8.392, 6.926, 11.21], [7.057, 9.604, 10.99], [1.708, 10.411, 6.488], [7.702, 8.119, 7.423], [9.097, 1.572, 5.116], [0.439, 3.893, 14.767], [1.69, 3.325, 15.688], [4.488, 10.1, 8.086], [6.295, 1.896, 7.228], [0.927, 8.255, 9.853], [2.26, 3.73, 11.067], [5.653, 8.899, 5.911], [4.717, 10.113, 6.476], [10.487, 3.394, 6.418], [3.651, 7.385, 19.07], [3.62, 7.297, 11.393], [4.176, 5.899, 10.796], [4.582, 6.103, 23.759], [8.522, 6.071, 20.031], [4.578, 8.506, 14.564], [6.02, 9.606, 22.232], [2.663, 10.288, 16.783], [6.816, 2.119, 14.022], [5.83, 0.672, 18.213], [10.196, 0.759, 19.106], [1.585, 7.953, 19.233], [7.293, 4.622, 14.96], [6.218, 2.646, 20.1], [5.88, 5.873, 20.2], [2.14, 6.105, 23.708], [0.77, 2.606, 22.227], [9.832, 9.605, 23.759], [4.906, 0.856, 21.941], [3.683, 2.82, 19.051], [5.272, 2.487, 17.654], [8.72, 9.979, 19.807], [10.154, 7.856, 21.944], [4.98, 8.8, 18.539], [4.907, 7.854, 21.946], [8.679, 0.562, 14.724], [10.156, 4.356, 21.943], [7.268, 4.404, 19.643], [2.14, 2.606, 23.7], [9.969, 7.84, 18.994], [8.686, 4.354, 23.336], [6.023, 2.605, 22.237], [10.026, 5.835, 18.622], [9.832, 6.105, 23.759], [8.074, 8.06, 19.757], [4.363, 8.956, 16.607], [4.906, 4.354, 21.945], [2.181, 0.853, 21.745], [8.455, 4.582, 18.05], [0.771, 6.106, 22.233], [2.14, 9.609, 23.706], [3.434, 4.353, 23.333], [7.391, 2.608, 23.715], [7.434, 4.351, 21.752], [7.035, 2.494, 16.702], [2.569, 1.281, 19.68], [0.627, 7.1, 15.98], [7.433, 0.86, 21.752], [9.321, 6.631, 16.834], [7.433, 7.855, 21.751], [4.581, 9.604, 23.756], [3.434, 0.853, 23.33], [0.871, 2.246, 20.102], [6.02, 6.104, 22.235], [5.716, 4.466, 18.157], [3.435, 7.854, 23.334], [7.39, 9.608, 23.706], [3.463, 10.148, 18.782], [2.184, 4.357, 21.746], [1.019, 9.8, 20.067], [8.685, 7.854, 23.335], [9.834, 2.604, 23.756], [10.154, 0.854, 21.941], [9.447, 0.157, 17.347], [5.52, 6.613, 14.955], [4.581, 2.602, 23.759], [8.697, 2.07, 19.324], [1.024, 0.208, 15.322], [7.192, 0.846, 19.677], [7.391, 6.106, 23.708], [6.188, 9.449, 20.134], [1.051, 6.13, 20.112], [2.183, 7.855, 21.75], [0.771, 9.605, 22.231], [8.686, 0.855, 23.335], [7.25, 6.034, 16.807], [5.657, 4.966, 14.33], [9.817, 10.222, 15.751], [7.183, 0.407, 13.82], [4.378, 7.907, 12.66], [4.588, 4.099, 15.474], [1.828, 1.354, 12.051], [6.14, 9.658, 14.408], [2.135, 7.85, 14.664], [3.299, 2.924, 15.158], [1.539, 8.742, 17.291], [3.241, 10.09, 14.462], [0.795, 3.491, 13.236], [7.847, 2.899, 15.248], [3.362, 2.87, 13.417], [1.518, 1.006, 17.98], [3.867, 5.099, 19.682], [1.306, 6.242, 17.666], [3.858, 1.701, 16.312], [10.057, 8.627, 15.103], [1.599, 9.44, 14.1], [6.794, 7.806, 18.171], [9.576, 3.134, 15.242]]}, "run_times": ["melt and quench of 2 cells with the learned potential PET-MAD, 64 runs (167 atoms): 2,115 to 6,260 s each on 4 vCPUs (AMD EPYC, Intel Xeon).", "r²SCAN relaxation in VASP, 127 runs (167 atoms): 898 to 16,058 s each on 16 vCPUs (AMD EPYC, Intel Xeon).", "HSE06 single point in VASP, 4 runs (167 atoms): 1,691 to 2,529 s each on 16 vCPUs (AMD EPYC).", "r²SCAN relaxation in VASP, with no result as it passed its time limit: 24,004 s on 16 vCPUs (AMD EPYC)."]}